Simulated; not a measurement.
{"material": "amorphous B₅₇Ca₁₈Si₁₆Al₉ oxide", "family": "silicate glasses and oxynitrides", "design": {"base": "B", "second": "Al", "second_percent": 9, "third": "Si", "third_percent": 16, "fourth": "Ca", "fourth_percent": 18, "nitrogen": 0}, "nominal_atomic_percent": {"Al": 3.61, "B": 22.89, "Ca": 7.23, "O": 59.84, "Si": 6.43}, "method": "One cell of this glass, which learned potentials quenched from the melt and DFT then relaxed. One cell's values scatter about the glass's. Springs kept the hot anions from pairing. So fast a quench leaves more disorder than a real glass has, and the composition may really crystallise or unmix. VASP then calculated the cells in r²SCAN+rVV10 at one k-point, without spin. A cell counts as relaxed if no force is over 0.15 eV/Å. A learned potential proposes how the ions follow a strain or a field, and directions in which it slides are pinned. That can leave one cell's modulus a fifth too high. The moduli are Voigt's averages, an upper bound. Neighbours are counted within 1.32 times the cation's usual distance to its three nearest anions, and their means are over the cations. The mean bond length averages each kind of bond's median. The formation energy is from the elements' crystals and molecules, whose runs had their own cutoff and k-meshes, with no correction. The electrons' responses are plain r²SCAN's. The spectrum is of independent electrons on a finer mesh, with the empty bands raised by HSE06's shift. Tauc's line is fitted where α is 30,000 to 200,000 per cm, and no gap is given where it ends well below the cells' lowest transitions. The index is at 633 nm, from ε∞ in a finite field, with that spectrum's dispersion.", "check_against_measurements": {"summary": "Against measurements on dense films and bulk glasses of oxides and oxynitrides, this method's mean error, and its root-mean-square error in a change, were: density 1% low and 5% (45 cases); Young's modulus 18% low and 21% (29 cases); index 1% high and 3% (34 cases); dielectric constant κ 3% low and 37% (76 cases); Tauc gap 13% low and 23% (31 cases, and 1 with no value). Over amorphous materials of all sorts, they were 1% high and 2% for 50 bond lengths, and 1% high and 13% for 53 coordination numbers. No formation energy or thermal conductivity was compared.", "properties": {"density": {"bar": "met", "least_change_taken_as_resolved": "12%"}, "Young's modulus": {"bar": "missed, with an error in a change of 21% (23% among films), against a bar of 11% and 64% for predicting no change", "least_change_taken_as_resolved": "26%"}, "refractive index": {"bar": "missed, with an error in a change of 4.1% among films, against a bar of 3.5% and 19% for predicting no change", "least_change_taken_as_resolved": "7%"}, "dielectric constant κ": {"bar": "missed, with an error in a change of 37% (45% among films), against a bar of 15% and 90% for predicting no change", "least_change_taken_as_resolved": "57%"}, "Tauc gap": {"bar": "missed, with an error in a change of 23%, against a bar of 9% and 39% for predicting no change", "least_change_taken_as_resolved": "26%"}, "mean bond length": {"bar": "missed, with an error in a change of 2.7% among films, against a bar of 2% and 22% for predicting no change", "least_change_taken_as_resolved": "4%"}, "mean coordination number": {"bar": "missed, with an error in a change of 13% (15% among films), against a bar of 10% and 69% for predicting no change", "least_change_taken_as_resolved": "17%"}}}, "atoms_in_the_cell": {"Al": 4, "B": 22, "Ca": 7, "O": 58, "Si": 6}, "density_g_per_cm3": 2.435, "youngs_modulus_gpa": 57.091, "mean_coordination": 4.0, "mean_bond_length_angstrom": 1.771, "formation_energy_ev_per_atom": -2.837, "static_dielectric_constant": 6.362, "refractive_index": 1.568, "tauc_gap_ev": 7.014, "bulk_modulus_gpa": 43.51, "shear_modulus_gpa": 22.278, "electronic_dielectric_constant": 2.425, "hse06_gap_between_levels_at_gamma_ev": 5.849, "failures": [], "structure_from_the_learned_potential": {"cubic_cell_side_angstrom": 10.591, "positions_angstrom": {"Al": [[3.761, 8.512, 1.809], [3.104, 9.66, 6.941], [0.785, 4.84, 6.975], [6.504, 5.224, 5.921]], "B": [[2.4, 7.564, 8.893], [5.927, 3.294, 9.299], [8.091, 3.892, 9.942], [4.117, 3.499, 1.853], [0.956, 5.829, 9.779], [7.176, 7.521, 8.739], [9.18, 4.626, 3.4], [5.825, 2.279, 3.172], [5.568, 0.334, 8.243], [10.422, 10.377, 0.538], [9.903, 0.229, 8.773], [5.254, 2.369, 7.103], [7.713, 2.875, 4.591], [8.658, 4.798, 7.601], [5.241, 9.97, 0.927], [6.029, 8.163, 3.089], [1.054, 8.537, 1.782], [6.18, 0.99, 10.319], [1.99, 2.459, 1.102], [0.964, 7.62, 6.239], [3.272, 5.819, 1.444], [7.23, 6.201, 3.429]], "Ca": [[9.22, 2.001, 2.14], [5.841, 6.31, 0.232], [7.955, 8.704, 1.233], [2.536, 0.232, 9.696], [0.182, 3.052, 9.841], [3.274, 7.238, 4.863], [6.456, 10.452, 5.092]], "O": [[10.228, 7.802, 6.627], [4.359, 2.532, 6.123], [7.436, 5.272, 7.367], [9.69, 9.506, 8.565], [4.076, 10.478, 5.562], [1.348, 3.205, 6.785], [0.978, 4.998, 8.737], [1.426, 6.303, 6.136], [4.314, 8.262, 6.65], [8.052, 1.783, 5.561], [4.081, 4.74, 1.18], [2.347, 1.756, 4.781], [5.824, 7.145, 8.638], [2.191, 5.73, 2.298], [8.585, 3.158, 0.33], [7.741, 7.405, 9.944], [9.663, 4.815, 6.721], [0.122, 7.491, 1.865], [6.907, 9.121, 3.374], [4.968, 1.418, 3.822], [10.581, 0.576, 9.93], [2.307, 2.328, 10.376], [5.661, 8.693, 0.918], [2.021, 0.62, 7.223], [6.52, 0.171, 9.272], [7.168, 2.081, 3.38], [0.708, 2.365, 1.512], [6.145, 0.445, 0.984], [8.999, 3.457, 4.055], [3.052, 2.722, 2.013], [6.742, 3.722, 5.086], [5.682, 2.233, 10.128], [9.315, 10.467, 1.252], [4.891, 5.807, 6.414], [7.728, 8.064, 7.589], [5.991, 1.182, 7.214], [9.508, 1.239, 7.926], [8.686, 10.009, 6.2], [3.354, 6.638, 8.5], [2.357, 8.839, 8.498], [5.368, 3.266, 2.36], [8.912, 4.216, 8.881], [5.43, 3.36, 8.043], [3.691, 6.98, 0.909], [0.423, 5.313, 0.394], [1.795, 8.634, 5.897], [2.15, 8.517, 2.54], [6.712, 4.294, 9.84], [4.67, 8.177, 3.313], [6.943, 6.416, 4.702], [0.015, 1.22, 5.564], [10.443, 5.016, 3.02], [8.156, 5.371, 2.884], [6.577, 6.964, 2.455], [0.895, 9.557, 0.827], [3.882, 10.126, 1.01], [4.364, 10.402, 8.312], [1.426, 7.103, 9.784]], "Si": [[9.218, 0.989, 6.297], [1.455, 1.729, 6.17], [0.605, 5.903, 1.911], [3.875, 1.382, 5.038], [9.116, 8.78, 7.218], [4.633, 6.961, 7.523]]}}, "structure_relaxed_by_dft": {"cubic_cell_side_angstrom": 10.552, "positions_angstrom": {"Al": [[3.775, 8.511, 1.812], [3.088, 9.64, 6.924], [0.779, 4.829, 6.943], [6.452, 5.206, 5.895]], "B": [[2.359, 7.553, 8.871], [5.845, 3.292, 9.268], [8.038, 3.838, 9.909], [4.12, 3.503, 1.816], [0.919, 5.807, 9.751], [7.136, 7.45, 8.704], [9.186, 4.602, 3.424], [5.817, 2.252, 3.122], [5.562, 0.35, 8.226], [10.418, 10.326, 0.535], [9.871, 0.22, 8.746], [5.204, 2.383, 7.055], [7.677, 2.859, 4.58], [8.609, 4.777, 7.578], [5.282, 9.961, 0.944], [6.054, 8.136, 3.063], [1.083, 8.516, 1.813], [6.174, 1.022, 10.305], [1.974, 2.467, 1.112], [0.952, 7.606, 6.207], [3.272, 5.823, 1.413], [7.226, 6.171, 3.424]], "Ca": [[9.176, 1.937, 2.155], [5.811, 6.293, 0.232], [8.041, 8.563, 1.244], [2.569, 0.25, 9.679], [0.168, 3.021, 9.805], [3.25, 7.248, 4.81], [6.401, 10.366, 5.065]], "O": [[10.174, 7.78, 6.588], [4.334, 2.53, 6.047], [7.378, 5.241, 7.347], [9.63, 9.46, 8.544], [4.053, 10.435, 5.528], [1.322, 3.201, 6.706], [0.953, 4.976, 8.708], [1.42, 6.29, 6.111], [4.29, 8.241, 6.627], [8.0, 1.786, 5.563], [4.078, 4.74, 1.133], [2.316, 1.73, 4.715], [5.776, 7.096, 8.615], [2.203, 5.72, 2.278], [8.522, 3.07, 0.322], [7.722, 7.317, 9.902], [9.618, 4.819, 6.698], [0.133, 7.474, 1.891], [6.959, 9.072, 3.355], [4.945, 1.394, 3.76], [0.023, 0.558, 9.889], [2.292, 2.343, 10.342], [5.709, 8.685, 0.938], [2.019, 0.637, 7.187], [6.514, 0.195, 9.26], [7.155, 2.052, 3.363], [0.688, 2.36, 1.519], [6.158, 0.499, 1.018], [8.976, 3.432, 4.062], [3.043, 2.743, 2.011], [6.694, 3.714, 5.051], [5.587, 2.224, 10.08], [9.299, 10.394, 1.236], [4.841, 5.778, 6.378], [7.671, 8.017, 7.555], [5.96, 1.205, 7.189], [9.472, 1.233, 7.901], [8.623, 9.972, 6.185], [3.303, 6.62, 8.472], [2.326, 8.833, 8.48], [5.375, 3.258, 2.316], [8.865, 4.179, 8.855], [5.336, 3.365, 8.013], [3.685, 6.994, 0.892], [0.401, 5.285, 0.414], [1.784, 8.625, 5.876], [2.178, 8.487, 2.577], [6.663, 4.268, 9.813], [4.696, 8.173, 3.306], [6.923, 6.401, 4.695], [0.0, 1.177, 5.523], [10.458, 4.997, 3.068], [8.185, 5.371, 2.891], [6.57, 6.917, 2.435], [0.942, 9.531, 0.854], [3.91, 10.109, 0.998], [4.358, 10.371, 8.292], [1.375, 7.089, 9.756]], "Si": [[9.167, 0.986, 6.277], [1.438, 1.719, 6.113], [0.612, 5.879, 1.929], [3.85, 1.37, 4.972], [9.055, 8.736, 7.194], [4.587, 6.926, 7.493]]}}, "run_times": ["melt and quench on the learned potential PET-MAD-S 1.6 (with VASP's single points, to correct its pressure), 6 runs (97 to 100 atoms): 7,394 to 7,625 s each on 4 vCPUs (AMD EPYC).", "r²SCAN+rVV10 relaxation in VASP, 6 runs (97 to 100 atoms): 274 to 1,014 s each on 16 vCPUs (AMD EPYC, Intel Xeon).", "r²SCAN response to a field in VASP, 4 runs (97 to 100 atoms): 822 to 1,621 s each on 16 vCPUs (AMD EPYC, Intel Xeon).", "r²SCAN+rVV10 force constants in VASP, 4 runs (97 to 100 atoms): 524 to 769 s each on 16 vCPUs (AMD EPYC).", "r²SCAN+rVV10 elastic constants in VASP, 6 runs (97 to 100 atoms): 642 to 1,297 s each on 16 vCPUs (AMD EPYC, Intel Xeon).", "HSE06 levels in VASP, 4 runs (97 to 100 atoms): 101 to 149 s each on 16 vCPUs (AMD EPYC, Intel Xeon).", "r²SCAN optical spectrum in VASP, 4 runs (97 to 100 atoms): 420 to 781 s each on 16 vCPUs (AMD EPYC, Intel Xeon).", "r²SCAN response to a field in VASP (again, by damped steps, as the Born charges had missed their sum rule) (100 atoms): 2,201 s on 16 vCPUs (AMD EPYC)."]}